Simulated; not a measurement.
{"formula": "AuTeCl8", "space_group": "P-1", "property": "Mössbauer parameters", "of": {"nucleus": "197Au"}, "method": {"name": "r²SCAN+rVV10", "program": "dft", "known_error": "Those of linear gold(I) were 11 to 38% too small, and those of square-planar gold(III) up to 1.9 mm/s off, most of all where the measured one is near zero."}, "notes": ["Spin–orbit coupling is left out, which can move the gradients at and beside Au and Te. In our tests it moved some heavy elements' by next to nothing, and Bi's in Bi₂Se₃ by over half."], "caution": "The crystal's structure or ground state is in some doubt; see the notes after the results.", "structure": {"cell": {"a": 7.444, "b": 8.474, "c": 9.324, "alpha": 86.26, "beta": 72.26, "gamma": 83.6}, "sites": [["Au", "2i", -0.0013, 0.391, 0.1911], ["Te", "2i", 0.3895, 0.2398, 0.7748], ["Cl", "2i", 0.0765, 0.3884, 0.662], ["Cl", "2i", 0.0804, 0.0827, 0.4364], ["Cl", "2i", 0.0748, 0.1678, 0.0467], ["Cl", "2i", 0.2909, 0.577, 0.857], ["Cl", "2i", 0.2821, 0.3496, 0.2407], ["Cl", "2i", 0.3675, 0.9831, 0.7088], ["Cl", "2i", 0.3733, 0.8261, 0.1101], ["Cl", "2i", 0.3977, 0.6908, 0.4561]], "relaxed_in": "r²SCAN+rVV10", "starting_structure": "a guess, made by putting other elements into another crystal's structure, and relaxing or resizing it with learned potentials"}, "values": {"sites": {"Au": {"isomer_shift_mm_per_s": null, "quadrupole_splitting_mm_per_s": -0.38, "Vzz_1e21_V_per_m2": -3.39, "asymmetry": 0.56, "Vzz_axis": "towards a neighbouring Cl"}}}, "ground_state": {"method": "r²SCAN+rVV10", "program": "dft", "energy_above_hull_meV_per_atom": 5, "magnetic_order": "none"}, "notes_on_the_results": {"notes": ["The parameters are for atoms at rest. Velocities are for the γ ray of 77.3 keV. The splitting has the sign of eQVzz, for the ground level's tabulated quadrupole moment Q of +547 mb (Stone, IAEA, INDC(NDS)-0833, 2021).", "At Au the isomer shift comes out as +0.63 mm/s.", "By Löwdin's projections in the DFT code, Au's d orbitals hold 9.24 electrons, and dxy + dx²−y² − (dxz + dyz)/2 − dz² is +0.30, with z along the axis of Vzz. These counts move charge from anions to cations, so they compare only between sites with like neighbours, and to about 0.03 electron. A positive imbalance makes Vzz more positive, but uneven p orbitals, which aren't counted, often outweigh it.", "The isomer shift is against a source in Pt, from the density at the nucleus by a straight line that is fitted to the measured shifts of 12 sites. It misses those by nearly a fifth of their range, so the shift isn't given as a value.", "The remaining notes are on the crystal's structure and ground state.", "In our tests on crystals of molecules, so narrow a gap in r²SCAN+rVV10 was typically 25 to 40% narrower than HSE06's."]}, "run_times": {"this_property": ["r²SCAN+rVV10 single point with electric field gradients (20 atoms, 72 k-points): 2.1 min on 4 vCPUs (Intel Xeon).", "r²SCAN+rVV10 single point (20 atoms, 72 k-points): 32 s on 16 vCPUs (Intel Xeon).", "Together these used 17 vCPU-minutes."]}}